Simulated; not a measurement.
{"formula": "Sr3W2O9", "space_group": "C2/c", "property": "point defect", "of": {"defect": "La on Sr's site", "site": ["Sr", "4e", 0, 0.2405, 0.25]}, "method": {"name": "r²SCAN supercell at one k-point, searched from several starting structures in PBEsol, corrected for its size, and set against HSE06's band edges", "program": "VASP 6.6.1, with our DFT code for the band edges and the permittivity, and pydefect 0.10.1 for the correction", "known_error": "Twenty donors' levels were 0.15 eV from measured ones on average, but the seven deeper than 0.1 eV were 0.4 off and the worst 1.4; formation energies were 0.5 eV off for Schottky and Frenkel pairs, nearly all in halides, and a like calculation of neutral oxygen vacancies was 0.8 eV off."}, "notes": ["The remaining notes are on the crystal's structure and ground state.", "The measured crystal that matches it was made under high pressure, and may be only metastable at normal pressure.", "In a wide-gap oxide of Ti, V, Nb, Ta, Mo or W, the gap in r²SCAN is typically 0 to 15% below the measured edge of absorption, by our tests."], "caution": "Some of these results are doubtful; see the notes after them.", "values": {"host_band_gap_eV": 4.3, "stable_charges": [1, 0], "further_charges_may_be_stable": true, "transition_levels": [{"charges": "+1/0", "above_valence_band_eV": 3.71, "below_conduction_band_eV": 0.59, "kind": "electron localised at the defect"}], "formation_energy_with_fermi_level_at_valence_band_top_eV": {"+1": -3.5, "0": 0.21, "-1": 5.12}, "formation_energy_with_fermi_level_in_mid_gap_eV": -1.35, "growth_for_these_energies": {"favours_the_defect": "most", "chemical_potentials_from_elements_at_0_K_eV": {"La": -3.89, "Sr": -2.73}, "in_equilibrium_with": ["the phases into which the crystal would decompose, in its place", "elemental W", "solid SrWO₄ from the Materials Project", "solid SrLa₂WO₇ from the Materials Project"]}, "unpaired_electrons": {"+1": 0, "0": 1}, "capture_of_a_carrier": {"charge_before": 0, "captures": "hole", "zero_phonon_line_eV": 3.71, "relaxation_energy_eV": 0.84, "mean_phonon_energy_meV": 78, "huang_rhys_factor": 10.8, "classical_barrier_to_nonradiative_capture_eV": 2.44, "emission_peak_if_radiative_eV": 2.87, "emission_width_at_300_K_eV": 0.63}}, "structure": {"cell": {"a": 9.666, "b": 5.585, "c": 13.778, "beta": 103.15}, "sites": [["Sr", "4e", 0, 0.2405, 0.25], ["Sr", "8f", 0.1036, 0.2517, 0.5629], ["W", "8f", 0.1988, 0.259, 0.844], ["O", "4e", 0, 0.7472, 0.25], ["O", "8f", 0.1163, 0.2061, 0.0906], ["O", "8f", 0.1202, 0.4829, 0.9124], ["O", "8f", 0.158, 0.0075, 0.4061], ["O", "8f", 0.2441, 0.4295, 0.2614]], "relaxed_in": "r²SCAN", "starting_structure": "a measured one from the Crystallography Open Database"}, "ground_state": {"method": "r²SCAN", "program": "our DFT code", "energy_above_hull_meV_per_atom": 17, "magnetic_order": "none"}, "notes_on_the_results": {"notes": ["Charges from +1 to −1 were calculated, in a supercell of 84 atoms whose images lie 9.7 Å apart. There, at one mean-value k-point, away from Γ, VASP relaxed ten defect structures with PBEsol, and then, with r²SCAN, the best at each charge that the defect held. A relaxation stops, often at its first step in the second functional, once it is predicted to gain under 4 meV more in the first or 8 meV in the second, and that gain is counted. One that runs out of steps may have up to 50 meV left. The size correction (after Kumagai and Oba) uses a static permittivity of 20 to 72 by axis. Of two sites it is on the one that is lowest at a charge of +1, by 0.23 eV in PBEsol. Its other charges were started only there, and on another site its levels may differ.", "Aligned by the mean electrostatic potential, HSE06's valence-band top lies 0.73 eV below r²SCAN's, and its conduction-band bottom 0.36 eV above r²SCAN's, whose gap is 3.20 eV with the supercell's settings. These values leave out spin–orbit coupling, which narrows the ground state's gap by 0.07 eV. Unless it is said below, a deep level stays put while those edges move, so its depth changes by that edge's shift.", "At the level (+1/0) the electron is localised on a single W (one with 6 O neighbours). Its energy is taken from the orbital that it fills, in the distorted cell with that orbital empty, since r²SCAN would spread it out, and moves with the conduction-band bottom from r²SCAN to HSE06. It isn't known whether the defect can turn negative, since no starting structure put a second electron into the first one's distortion.", "At a charge of +1, it has 12 O at 2.48 to 3.07 Å, where Sr had 12 O at 2.56 to 3.06 Å. At a charge of 0 the defect has the localised electron. 60% of its orbital is on one W, with 7% on one O and 6% on another W nearby. The first W's 6 bonds to O, of 1.80 to 2.14 Å, lengthen by between 0.00 and 0.07 Å.", "These energies put the crystal 17 meV per atom above its competing phases of other formulas, which is within the functional's error, so it is taken as level with them, which narrows the chemical potentials' range or fixes them.", "At a charge of 0 the defect can capture a hole from the valence-band top, which frees 3.71 eV. The atoms then move, by 2.6 amu^½ Å in mass-weighted distance, and give 0.84 eV to phonons, so the emission peaks at 2.87 eV. Of that relaxation, 0.38 eV is the correction for the cell's size, mostly for the ions' polarisation beyond it. The motion and its forces are only those within the cell. By the forces that set off that motion, the phonons' mean energy is 78 meV, and so the Huang–Rhys factor is 11. That makes the band 0.60 eV wide at half its height in the cold, and 0.63 eV at 300 K. The two states' parabolas cross 2.4 eV up, which is the classical barrier to capture without light. Any error in HSE06's gap passes into these energies. Stiff modes rule the phonons' mean energy, so the Huang–Rhys factor is a lower bound. The hole is taken from its band's edge, though by this method it first traps itself in this crystal, by 0.78 eV, which would lower the zero-phonon line by as much. In our tests in GaN, this method's emission peaks were 0.15 to 0.9 eV too low.", "Where La has a partly filled d or f shell, its levels are less sure, since r²SCAN misplaces such a shell. At a charge of −1 the extra electrons spread widely from each of the search's usual starting structures that settled in PBEsol, whose conduction band lies too low. So four distorted starting structures were relaxed again at a k-point where that band lies 0.10 eV higher. None gave a settled structure with those electrons localised in the gap. A DX centre isn't ruled out.", "By this method an electron also traps itself in the perfect crystal, by 0.38 eV, so no more than the rest of its depth binds it to the defect.", "O₂ is taken as no richer than at 1000 K and 1 bar, and all else is at 0 K. With the Fermi level less than 3.50 eV above the valence-band top its energy is below zero, so it would form until it had pushed the Fermi level back.", "At a charge of −1, where it isn't stable, the last carriers may be the band's own, which only so small a cell holds near the defect. Only the nearest neighbours are listed, so longer bonds may be left out. In such a compound of W, HSE06's gap may be too wide as well as too narrow, and the levels' depths err with it. The edges' error also passes into the formation energies of charged states, and of those with a shallow or localised carrier."]}, "run_times": {"this_property": ["Our DFT code, r²SCAN single point (28 atoms, 30 k-points): 15 s on 4 vCPUs (Intel Xeon 6975P-C).", "Our DFT code, HSE06 single point with band energies (28 atoms, 15 k-points, bands at 5 k-points): 2.0 min on 16 vCPUs (AMD EPYC).", "Our DFT code, r²SCAN single point with band energies (28 atoms, 54 k-points, bands at 4 k-points): 16 s on 4 vCPUs (AMD EPYC 9R45).", "Our DFT code, r²SCAN DFPT Γ-point phonons, permittivity and Born charges with their ground state (28 atoms, 30 k-points, further k-points of its own for the field's response): 6 s on one H100 GPU.", "Our DFT code, r²SCAN DFPT Γ-point phonons with their ground state (28 atoms, 120 k-points): 3.7 min on 16 vCPUs (Intel Xeon).", "pydefect, finite-size charge corrections, 16 runs: 2 to 4 s each on 4 vCPUs (AMD EPYC), summing to 50 s.", "Its runs, timed or not, include those on the perfect crystal, and any on an element, but not those behind its hull of competing phases."]}}